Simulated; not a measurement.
{"formula": "Cs2K2CdSb2", "space_group": "R-3m", "property": "refractive index and optical absorption", "method": {"name": "r²SCAN+rVV10 by independent particles, moved to HSE06's gap, without excitons, local fields, phonons or spin–orbit coupling", "program": "dft", "known_error": "In our tests on 54 crystals with direct gaps over 1.2 eV, it missed the refractive index measured below the gap by 3% on average, while Abbe numbers were about a quarter too high, and absorption near the edge was often only half the measured."}, "notes": ["If p, d or f levels of Sb form a band edge, spin–orbit coupling mixes them, which can brighten a weak or forbidden transition, though not one that parity forbids, and can shrink the spread between polarisations.", "The onsets share the error of HSE06's gap. In our tests on 150 semiconductors to which it gave 1 to 4 eV, HSE06 missed the measured gap by 0.3 eV on average, and was up to about 1 eV too narrow in ionic ones.", "The remaining notes are on the crystal's structure and ground state.", "Without spin–orbit coupling, a narrow gap in r²SCAN+rVV10 of a compound of Sb, Te, Hg or Tl can be too wide as well as too narrow."], "caution": "Some of these results are doubtful; see the notes after them.", "values": {"refractive_index_at_long_wavelengths": 2.38, "electronic_permittivity": 5.66, "refractive_index_at_589_nm": 3.2, "refractive_index_at_589_nm_by_polarisation": {"across c": 2.65, "along c": 4.09}, "birefringence_at_long_wavelengths": 0.611, "birefringence_at_589_nm": 1.444, "abbe_number": null, "onset_of_direct_absorption_at_1_per_μm_eV": 2.0, "onset_above_band_gap_eV": 0.69, "onset_of_direct_absorption_at_10_per_μm_eV": 2.26, "direct_absorption_at_589_nm_per_μm": 3.0, "efficiency_of_an_ideal_solar_cell_0.5_μm_thick_by_direct_absorption_percent": 15.3}, "structure": {"cell": {"a": 6.138, "c": 31.842}, "sites": [["Cs", "6c", 0, 0, 0.2046], ["K", "6c", 0, 0, 0.3827], ["Cd", "3a", 0, 0, 0], ["Sb", "6c", 0, 0, 0.0831]], "relaxed_in": "r²SCAN+rVV10", "starting_structure": "a calculated one from the Open Quantum Materials Database"}, "ground_state": {"method": "r²SCAN+rVV10", "program": "dft", "energy_above_hull_meV_per_atom": 32, "magnetic_order": "none"}, "notes_on_the_results": {"notes": ["Every transition is moved up by 0.31 eV, which makes the least direct gap 1.43 eV, as in HSE06. The band gap in HSE06 is 1.31 eV, and without phonons nothing is absorbed between the two.", "The transition across r²SCAN+rVV10's least direct gap, at Γ, is forbidden or nearly so: its Kane energy 2|p|²/m is under 0.01 eV. The first transition at that point whose mean Kane energy is 1 eV or more lies 0.58 eV higher.", "Direct absorption that is under 1 per μm, but can still matter in a thick piece, begins at the least direct gap of 1.43 eV.", "Some polarisation reaches 1 per μm at 1.99 eV, and at 2.07 eV all of them do, a spread of 0.08 eV. By axis, it is first reached at 1.99 eV across c and 2.07 eV along c.", "Up to 8 eV, the mean ε₂, smoothed by 0.1 eV, has peaks of 7.9 at 2.5 eV and 11 at 3.9 eV.", "Light of 589 nm lies above the direct gap, so the index there is the real part of a complex one, which we haven't tested and which can change fast with the wavelength. The mean index rises by 0.2828 from 656 to 486 nm, for an Abbe number of 7.8, which doesn't count, since the crystal absorbs at or near those wavelengths.", "Sunlight (AM1.5G) offers 35.7 mA/cm² above the band gap of 1.31 eV, of which a film 500 nm thick on a mirror, with no reflection at its front, absorbs 16.8 by direct transitions. With only the radiative loss of a perfect absorber with that gap, a film's efficiency would be 15.3%.", "Spin–orbit coupling, which is left out, narrows the least direct gap by 0.18 eV, and may move the onsets by as much. The absorption at 589 nm could then be much stronger."]}, "run_times": {"this_property": ["HSE06 single point with band energies (7 atoms, 49 k-points, bands at 5 k-points): 28 s on 16 vCPUs (Intel Xeon).", "r²SCAN+rVV10 single point with independent-particle optics (7 atoms, 50 k-points, 100 bands, k·p interpolation between the k-points): 53 s on 4 vCPUs (Intel Xeon).", "r²SCAN+rVV10 single point with independent-particle optics (7 atoms, 50 k-points, 1 k-point for the optics, 15 empty bands): 37 s on 4 vCPUs (Intel Xeon).", "Together these used 13 vCPU-minutes."]}}